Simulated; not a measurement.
{"formula": "CsK2TaO4", "space_group": "I-42m", "property": "orbital make-up of the electronic states", "method": {"name": "r²SCAN, with Löwdin's projections of the states", "program": "our DFT code", "known_error": "In our tests on 61 crystals, our DFT code and VASP agreed within 0.05 eV on a centre and 1 point on a share nine times in ten, but another choice of orbitals often changes a share by 10 to 60% of itself, and typically moves a centre by 0.1 eV, or by 0.3 for an early metal's d and 0.7 for a metal's p."}, "notes": ["Our DFT code projects the states on free atoms' orbitals, made orthogonal by Löwdin's method, and our own script averages over energy, so counts and shares are approximate.", "A shell's centre is the mean energy of the middle 80% of its filled states, over all its element's atoms, and its marks are the means around their 10% and 90% points. Its count includes its share of the bonds, so a formally empty shell has one too.", "What a shell has below the lowest energy that is counted, as in the 2s bands of N, O and F, is left out, so its count can be short.", "Energies are from the valence-band top, and states are counted down to −12 eV, or −17 for Cs 5p and K 3p. A shell may have gaps between its marks, so its centre is a mean and needn't be a level. Weight in a distant band can pull a mark far out, and the centre too.", "The shares of the highest filled and the lowest empty state are means over any states that are degenerate with them. Those within 0.3 eV can differ, since a flatter band nearby can outweigh that state.", "The empty d shell of Cs isn't projected on, so the other atoms' shares take in part of that weight.", "These states are calculated without spin–orbit coupling, which would split Cs 5p and Ta 5d.", "The remaining notes are on the crystal's structure and ground state.", "In a wide-gap oxide of Ti, V, Nb, Ta, Mo or W, the gap in r²SCAN is typically 0 to 15% below the measured edge of absorption, by our tests."], "caution": "Some of these results are doubtful; see the notes after them.", "values": {"filled_shells": {"Cs 5p": {"electrons_per_atom": 5.9, "centre_eV": -6.85, "lower_mark_eV": -6.9, "upper_mark_eV": -6.8}, "K 3p": {"electrons_per_atom": 6.0, "centre_eV": -11.48, "lower_mark_eV": -11.7, "upper_mark_eV": -11.3}, "Ta 5d": {"electrons_per_atom": 2.6, "centre_eV": -2.05, "lower_mark_eV": -2.3, "upper_mark_eV": -1.9}, "O 2p": {"electrons_per_atom": 5.0, "centre_eV": -1.05, "lower_mark_eV": -2.1, "upper_mark_eV": -0.1}}, "shares_within_0.3_eV_of_the_valence_band_top_percent": {"O 2p": 97, "the rest": 3}, "shares_within_0.3_eV_of_the_conduction_band_bottom_percent": {"O 2p": 1, "Ta 5d": 1, "the rest": 99}, "shares_of_the_highest_filled_state_percent": {"O 2p": 96, "the rest": 4}, "shares_of_the_lowest_empty_state_percent": {"the rest": 100}}, "structure": {"cell": {"a": 6.531, "c": 8.086}, "sites": [["Cs", "2a", 0, 0, 0], ["K", "4d", 0, 0.5, 0.25], ["Ta", "2b", 0, 0, 0.5], ["O", "8i", 0.1657, 0.1657, 0.3696]], "relaxed_in": "r²SCAN", "starting_structure": "a calculated one from the Alexandria database"}, "ground_state": {"method": "r²SCAN", "program": "our DFT code", "energy_above_hull_meV_per_atom": 6, "magnetic_order": "none"}, "notes_on_the_results": {"notes": ["The highest energy at which Cs 5p holds most of the states is −6.76 eV, and the next band begins 4.40 eV above that. The highest energy at which K 3p holds most of the states is −11.31 eV, and the next band begins 4.35 eV above that.", "The rest of the states lies in shells that aren't named, such as most elements' outer s, or in no orbital, as between the atoms. At the conduction-band bottom it is so large that the named shells are a poor description. Most metals' empty p shells aren't projected on, so their neighbours' counts and shares take in part of that weight."]}, "run_times": {"this_property": ["Our DFT code, r²SCAN single point with density of states (8 atoms, 6×6×6 k-mesh, 12×12×12 k-mesh for the density of states): 47 s on 16 vCPUs (Intel Xeon)."]}}